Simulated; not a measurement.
{"formula": "In2VO5", "space_group": "Pna2_1", "property": "refractive index and optical absorption", "method": {"name": "r²SCAN+U by independent particles, moved to HSE06's gap, without excitons, local fields, phonons or spin–orbit coupling", "program": "dft", "known_error": "We have no test on magnets, and in our tests on 54 other crystals with direct gaps over 1.2 eV, it missed the refractive index measured below the gap by 3% on average."}, "notes": ["Spin–orbit coupling, which is left out, may change the gap and this spectrum.", "HSE06 can hold up moments and open a false gap in a compound that is really a metal, as many with one d electron or a mixed valence are.", "The onsets share the error of HSE06's gap. In our tests on seven magnetic oxides of Ti or V, HSE06's gap was 0.9 to 2.2 eV wider than the measured one.", "Coordinates of k are in the reciprocal axes of the conventional cell.", "The remaining notes are on the crystal's structure and ground state.", "r²SCAN+U can choose the wrong magnetic order, or give one to a crystal that really has none.", "A U can give moments to a compound with one d electron that really has none, as it does the metal SrVO₃, and VO₂, whose ions really pair.", "With a U, an order of the d orbitals can distort a crystal far more than it really does."], "caution": "Some of these results are doubtful; see the notes after them.", "structure": {"cell": {"a": 7.264, "b": 14.917, "c": 3.458}, "sites": [["In", "4a", 0.1, 0.0836, 0], ["In", "4a", 0.1711, 0.7398, 0.0025], ["V", "4a", 0.1078, 0.423, 0.9766], ["O", "4a", 0.0621, 0.1758, 0.5017], ["O", "4a", 0.0686, 0.4531, 0.4974], ["O", "4a", 0.1269, 0.6499, 0.4985], ["O", "4a", 0.1554, 0.9944, 0.4991], ["O", "4a", 0.2395, 0.3224, 0.0089]], "relaxed_in": "r²SCAN+U (U = 1 eV on V)", "starting_structure": "a measured one from the Crystallography Open Database"}, "values": {"refractive_index_at_long_wavelengths": 2.18, "electronic_permittivity": 4.75, "refractive_index_at_589_nm": 2.29, "refractive_index_at_589_nm_by_polarisation": {"along a": 2.19, "along b": 2.22, "along c": 2.46}, "birefringence_at_long_wavelengths": 0.184, "birefringence_at_589_nm": 0.267, "abbe_number": null, "onset_of_direct_absorption_at_1_per_μm_eV": 2.62, "onset_above_band_gap_eV": 0.49, "onset_of_direct_absorption_at_10_per_μm_eV": 2.82, "direct_absorption_at_589_nm_per_μm": 0, "efficiency_of_an_ideal_solar_cell_0.5_μm_thick_by_direct_absorption_percent": 8.0}, "ground_state": {"method": "r²SCAN+U", "program": "dft", "energy_above_hull_meV_per_atom": 0, "magnetic_order": "ferromagnetic", "kind_of_order_is_decided_in_this_method": false}, "notes_on_the_results": {"notes": ["Every transition is moved up by 1.37 eV, which makes the least direct gap 2.52 eV, as in HSE06. The band gap in HSE06 is 2.13 eV, and without phonons nothing is absorbed between the two.", "The transition across r²SCAN+U's least direct gap, at a point near k = (0, 0, 0.4), is forbidden or nearly so: its Kane energy 2|p|²/m is under 0.01 eV. No transition at that point up to 3.0 eV higher has a mean Kane energy of 1 eV.", "The polarisations' onsets lie close together: their spread, from where one reaches 1 per μm to where all do, is 0.07 eV.", "Up to 10 eV, the mean ε₂, smoothed, has peaks of 1.7 at 2.9 eV and 4.7 at 6.8 eV.", "The mean index rises by 0.1880 from 656 to 486 nm, for an Abbe number of 6.9, which doesn't count, since the crystal absorbs at or near those wavelengths.", "Sunlight (AM1.5G) offers 11.8 mA/cm² above the band gap of 2.13 eV, of which a film 500 nm thick on a mirror, with no reflection at its front, absorbs 4.8. With only the radiative loss of a perfect absorber with that gap, a film's efficiency would be 8.0%. That counts only direct absorption. With so indirect a gap a real film also absorbs with a phonon's help, as silicon does, and could be far more efficient. That is as uncertain as the absorption near the edge.", "The shift exceeds the gap that it corrects, so the strength of the absorption near the edge is uncertain. Where that absorption is strong, the index is uncertain too, even at long wavelengths. In a magnet one shift for all transitions is crude, and those within an ion's own shell, which colour many such crystals, are missing.", "The remaining notes are on the crystal's structure and ground state.", "The crystal's relaxation began in space group Pnma with 32 atoms in the primitive cell, and didn't keep that symmetry.", "The magnetic order is undecided, since the lowest states are too close to rank with confidence.", "The gap depends on the order: in r²SCAN+U and on the same k-points, another state, with opposed spins and no net moment, has a gap that is 0.10 eV wider."]}, "run_times": {"this_property": ["HSE06 single point with band energies (32 atoms, 24 k-points, bands at 6 k-points, spin-polarised): 11 min on 16 vCPUs (AMD EPYC).", "r²SCAN+U single point with independent-particle optics, 2 runs (32 atoms, 108 k-points, spin-polarised): 2.7 min (1 k-point for the optics, 60 empty bands) and 40 min (106 empty bands) on 16 vCPUs (Intel Xeon).", "Together these used 14 vCPU-hours."]}}